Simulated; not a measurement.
{"title": "Ga(CH₃)₂* → GaCH₃* + CH₃*, at the two atoms of one dimer (Si–Ga(CH₃)₂ and Si–CH₃) on Si₀.₅Ge₀.₅(001)-2×1, strained to the lattice of Si (−2.0%)", "sort": "decomposition of an adsorbed fragment", "process": "epitaxy on Si₀.₅Ge₀.₅ from the vapour, or its doping, pretreatment or contamination", "equation": "Ga(CH₃)₂* → GaCH₃* + CH₃*", "surface": "Si₀.₅Ge₀.₅(001)-2×1, strained to the lattice of Si (−2.0%): rows of dimers, eight to a cell. It is clean but for the reacting site. The site is the two atoms of one dimer (Si and Si), of which the first bears Ga(CH₃)₂ and the second CH₃. In the equation, * marks a group on the surface.", "series": [{"series": "decomposition of an adsorbed fragment, as the crystal changes (reaction: Ga(CH₃)₂* → GaCH₃* + CH₃*; face: (001)-2×1; cover of the other sites: none; other atom's group: CH₃; strain: that of growth on Si; at the two atoms of one dimer (Si–Ga(CH₃)₂ and Si–CH₃))", "what_changes": "the crystal", "here": "Si₀.₅Ge₀.₅"}, {"series": "decomposition of an adsorbed fragment, as the reaction changes (crystal: Si₀.₅Ge₀.₅; face: (001)-2×1; cover of the other sites: none; site: the two atoms of one dimer; other atom's group: CH₃; strain: that of growth on Si)", "what_changes": "the reaction", "here": "Ga(CH₃)₂* → GaCH₃* + CH₃*, at the two atoms of one dimer (Si–Ga(CH₃)₂ and Si–CH₃)"}], "method": {"slab": "The slab has 7 atomic layers, and was built, before its strain, at the weighted mean of the r²SCAN+rVV10 lattice constants of Si and Ge. Its atoms are in one fixed random arrangement, apart from the site's, and other arrangements would give other values. Its lowest two layers are held, as is the underside's ending of H. The top's reconstruction and cover were chosen, and weren't tested against others. For this record DFT relaxed all but the 64 held atoms of the slab's 157 (GaGe₅₅Si₅₇C₃H₄₁), in a periodic cell of 15.37 by 15.37 Å at 90° (2.36 nm²) that is 27.5 Å high.", "dft": "Plane-wave PAW DFT in our DFT code, with a cutoff of 510 eV (around which the plane waves fade out), the single k-point (0.25, 0.25), Gaussian smearing of 0.02 eV and a dipole correction. Structures were converged on r²SCAN+rVV10's own forces, to 0.03 eV/Å unless a doubt says otherwise, by our optimiser, in which a learned potential only chooses the next point. Each energy is then a single point with a search for lower electronic states, magnetic ones included. The values in HSE06-D3(BJ), rev-vdW-DF2 and RPBE are such single points on r²SCAN+rVV10's structures, and not those methods' own minima or saddles. RPBE has no dispersion term, so can put a state that dispersion binds, as it does a large adsorbed molecule, far too high.", "search": "Paths were searched with the potential PET-MAD (PET-MAD-S 1.6, learned from r²SCAN without spin), with D3(BJ) added. From 13 choices of reacting atoms it relaxed 101 poses with the bonds half made, tried to climb from 16 of them to saddles, and drove the bonds from 10 other starts, and found 7 paths, repeats included. The choices were of these sorts: the group's CH₃ moves to a surface Ge atom that is two bonds from its site, and its Ga atom bonds to a surface Si atom that is bonded to its site; the group's CH₃ moves to a surface Ge atom that is two bonds from its site, and its Ga atom bonds to a surface Si atom that is two bonds from its site; the group's CH₃ moves to a surface Ge atom that is two bonds from its site, and its Ga atom bonds to a surface Si atom that is three or more bonds from its site; the group's CH₃ moves to a surface Si atom that is two bonds from its site, and its Ga atom bonds to a surface Si atom that is bonded to its site; the group's CH₃ moves to a surface Si atom that is two bonds from its site, and its Ga atom bonds to a surface Ge atom that is two bonds from its site; the group's CH₃ moves to a surface Si atom that is two bonds from its site, and its Ga atom bonds to a surface Si atom that is three or more bonds from its site; the group's CH₃ moves to a surface Si atom that is three or more bonds from its site, and its Ga atom bonds to a surface Si atom that is bonded to its site; the group's CH₃ moves to a surface Si atom that is three or more bonds from its site, and its Ga atom bonds to a surface Ge atom that is two bonds from its site; and 2 more. 3 of the lowest paths were then tried in DFT. The record gives one that runs downhill from the gas if there is one, and otherwise the lowest, preferring those without side reactions. Each saddle has a negative curvature in DFT, and was followed down on both sides. A lower path, or another reaction altogether, may exist.", "zero_point_terms": "They are harmonic, from the vibrations of 18 atoms at and around the reacting bonds, with all the others held. Each is for r²SCAN+rVV10's own states, and needn't suit a method whose value is between others.", "warnings": "The optimiser's points go through the program's interface for dynamics, which can warn of a trajectory's energy whenever the search jumps to an unrelated structure. A real change of electronic state at a given structure shows against its single point, and is then listed as a doubt."}, "known_errors": ["This sort of step missed our check against measurements. Against a barrier that we estimated from the measured lifetime of SiH₃ on Si(001) and an assumed prefactor, with zero-point terms added and the lowest of our mechanisms, r²SCAN+rVV10 was 0.34 eV too low (36% of its size). On the same structures the error was 0.34 eV (37%) in HSE06-D3(BJ), 0.53 eV (56%) in rev-vdW-DF2, 0.40 eV (43%) in RPBE.", "In 94 random steps of this kind, a second search with two to four times the tries found a path more than 0.1 eV lower, or one with no barrier, in 6, where barriers averaged 1.0 eV. Six slower ones hadn't ended, and neither search can find a mechanism that wasn't among its routes.", "On our structures, mostly of non-metals, VASP's single points repeated 133 of r²SCAN+rVV10's barriers to 0.008 eV on average (1% of their mean size), and 159 reaction energies to 0.012 eV (1%). A finer k-mesh moved such values by under 0.01 eV on average (under 1%), and by 0.17 eV at most.", "Energies are electronic ones, extrapolated to no smearing, with no zero-point, thermal or entropy terms and no spin–orbit coupling. They hold for this slab and coverage, and the slab's size wasn't varied for this case."], "doubts": ["Some of these results are doubtful; see the notes after them."], "reacting_bonds": {"site_and_mechanism": "the group's CH₃ moves to a surface Si atom that is two bonds from its site, and its Ga atom bonds to a surface Ge atom that is two bonds from its site", "bonds_to_form": ["C154–Si15", "Ga149–Ge7"], "bonds_to_break": ["Ga149–C154"]}, "outcome": "One saddle was found on the path.", "values": [{"quantity": "barrier", "definition": "The energy of the saddle less that of the surface before the step. The path itself starts 0.06 eV above the latter, and no barrier between those two was calculated.", "eV": null}, {"quantity": "reverse barrier", "definition": "The energy of the saddle less that of the path's end.", "eV": null}, {"quantity": "reaction energy", "definition": "The energy of the path's end less that of the surface before the step. It's negative where the step releases energy. The product is the minimum in which this path ends, relaxed again from a start with unpaired spins, and may not be the lowest.", "eV": {"r²SCAN+rVV10": -0.87, "HSE06-D3(BJ)": -0.7, "rev-vdW-DF2": -0.49, "RPBE": -0.39}, "agreement": "The slab's 3 methods with dispersion agree on the sign, and span 0.38 eV, or 44% of r²SCAN+rVV10's value. RPBE, without dispersion, has the same sign as r²SCAN+rVV10.", "zero_point_term_to_add_eV": {"r²SCAN+rVV10": 0.03}}, {"quantity": "reaction energy to the lowest product found", "definition": "The same equation's energy, to the lowest product of a separate search over sites and conformers, which a learned potential proposed and DFT relaxed. No path to that product was calculated. This case's series take this value. Its route or site, before it relaxed: the group's CH₃ moves to a surface Si atom that is three or more bonds from its site, and its Ga atom bonds to a surface Ge atom that is two bonds from its site. In it Ge7 is bonded to Si8, Ge23, Ge19 and Ga149; Si8 is bonded to C150, Ge24, Ge20 and Ge7; Ga149 is bonded to C154, Si11, Ge7 and Ge23; C150 is bonded to H152, H151, H153 and Si8.", "eV": {"r²SCAN+rVV10": -1.12, "HSE06-D3(BJ)": -1.02, "rev-vdW-DF2": -0.91, "RPBE": -0.77}, "agreement": "The slab's 3 methods with dispersion agree on the sign, and span 0.21 eV, or 19% of r²SCAN+rVV10's value. RPBE, without dispersion, has the same sign as r²SCAN+rVV10."}], "notes": ["Where two minima follow each other on the path, the saddle between them wasn't located. They can differ in conformation or in bonding.", "Some of this surface's bare mixed dimers have Si up, as a row's tilts were started alternating. ", "No rate is given, since the barrier or the vibrations that were calculated don't support one.", "HSE06-D3(BJ)'s values are less sure, since the program warned of the surface before the step, the saddle, intermediate 1 and the path's end (dispersion reference change)."], "states": {"about": "All of these are r²SCAN+rVV10's, unless a key names another method. An atom's number is its place in the cell, and a bonded neighbour is any atom within about 1.3 times the sum of the covalent radii, which at a saddle can be a mere contact. Energies count from the surface before the step, with any arriving gas far away. An imaginary wavenumber is from DFT's curvature along a direction that the optimiser's model gave, so its size is a lower limit. Bader's charges are left out where their basins were doubtful, and on a slab with covalent bonds between like atoms, where their signs can mislead. Löwdin's are on another scale, and are too positive by the electrons that their orbitals miss, as their mean shows. Atoms' moments are Hirshfeld's. A slab's gap and edges are those of the whole thin slab at its k-points, surface states and underside included, so they aren't the material's own. Those points omit Γ, so they can overstate even the slab's gap, and serve only to compare states. The dipole is the whole cell's, and is positive where its positive end is on top.", "in_order": [{"state": "the surface before the step", "is": "a minimum", "energy_eV": 0.0, "lengths_Å": {"C154–Si15": 4.64, "Ga149–Ge7": 4.91, "Ga149–C154": 1.97}, "bonded_neighbours_Å": {"Ge7": "Si8 2.42, Ge19 2.51, Ge23 2.52", "Si15": "Si31 2.38, Si27 2.39, Ge16 2.39", "Ga149": "C150 1.96, C154 1.97, Si11 2.41", "C154": "H157 1.09, H156 1.09, H155 1.09, Ga149 1.97"}, "loewdin_charges_e": {"Ge7": -0.14, "Si15": -0.14, "Ga149": 0.66, "C154": -0.75, "mean of all atoms": 0.03}, "gap_eV": {"r²SCAN+rVV10": 0.79, "HSE06-D3(BJ)": 1.18}, "band_edges_from_the_vacuum_eV": {"r²SCAN+rVV10": {"highest_filled": -5.0, "lowest_empty": -4.21}, "HSE06-D3(BJ)": {"highest_filled": -5.16, "lowest_empty": -3.98}}, "dipole_e_Å": 0.12}, {"state": "the path's start", "is": "a minimum", "energy_eV": 0.06, "lengths_Å": {"C154–Si15": 4.09, "Ga149–Ge7": 5.01, "Ga149–C154": 1.96}}, {"state": "the saddle", "is": "a saddle", "energy_eV": 0.6, "lengths_Å": {"C154–Si15": 2.28, "Ga149–Ge7": 5.09, "Ga149–C154": 2.16}, "angles_deg": {"Ga149–C154–Si15": 119, "C154–Ga149–Ge7": 149}, "imaginary_wavenumber_per_cm": 454, "bonded_neighbours_Å": {"Ge7": "Si8 2.43, Ge23 2.51, Ge19 2.51", "Si15": "C154 2.28, Si31 2.34, Si27 2.36, Ge16 2.48", "Ga149": "C150 1.94, C154 2.16, Si11 2.38", "C154": "H155 1.08, H157 1.09, H156 1.09, Ga149 2.16, Si15 2.28"}, "loewdin_charges_e": {"Ge7": -0.14, "Si15": 0.3, "Ga149": 0.65, "C154": -0.72, "mean of all atoms": 0.03}, "gap_eV": {"r²SCAN+rVV10": 0.73, "HSE06-D3(BJ)": 1.11}, "dipole_e_Å": 0.46}, {"state": "intermediate 1", "is": "a minimum", "energy_eV": -0.36, "lengths_Å": {"C154–Si15": 1.9, "Ga149–Ge7": 4.58, "Ga149–C154": 3.43}, "bonded_neighbours_Å": {"Ge7": "Si8 2.43, Ge23 2.51, Ge19 2.52", "Si15": "C154 1.90, Si31 2.35, Si27 2.36, Ge16 2.50", "Ga149": "C150 1.93, Si11 2.29", "C154": "H155 1.09, H157 1.09, H156 1.10, Si15 1.90"}, "loewdin_charges_e": {"Ge7": -0.16, "Si15": 0.35, "Ga149": 0.64, "C154": -0.72, "mean of all atoms": 0.03}, "gap_eV": {"r²SCAN+rVV10": 0.64, "HSE06-D3(BJ)": 1.01}, "dipole_e_Å": 0.48}, {"state": "the path's end", "is": "a minimum", "energy_eV": -0.87, "lengths_Å": {"C154–Si15": 1.88, "Ga149–Ge7": 2.51, "Ga149–C154": 5.66}, "bonded_neighbours_Å": {"Ge7": "Si8 2.43, Ge23 2.49, Ge19 2.49, Ga149 2.51", "Si15": "C154 1.88, Si31 2.35, Si27 2.35, Ge16 2.45", "Ga149": "C150 1.96, Si11 2.43, Ge7 2.51, Ge23 2.89", "C154": "H155 1.09, H156 1.09, H157 1.09, Si15 1.88"}, "loewdin_charges_e": {"Ge7": -0.07, "Si15": 0.4, "Ga149": 0.39, "C154": -0.72, "mean of all atoms": 0.03}, "moments_muB": {"cell": 0.0, "Si8": 0.59, "Ge16": -0.55}, "gap_eV": {"r²SCAN+rVV10": 0.66, "HSE06-D3(BJ)": 1.02}, "dipole_e_Å": 0.28, "other_bonds_since_the_reactants": "Ge23–Ga149 formed"}]}, "structures": {"about": "Positions in Å of the reacting groups and the atoms that hold them, with the vacuum along +z. The slab is periodic in its plane, so two bonded atoms may be printed a cell apart. The minima and saddles are r²SCAN+rVV10's.", "the path's start": "Ge7 8.30 3.83 15.78; Si8 10.54 3.84 14.87; Si11 8.44 7.72 15.35; Si15 8.86 11.52 14.83; Ge16 11.12 11.59 15.64; Ge19 7.78 2.00 14.15; Ge23 7.82 5.72 14.19; Si27 7.86 9.58 14.02; Si31 7.82 13.42 14.02; Ga149 7.25 8.51 17.26; C150 5.35 8.05 17.44; C154 8.10 9.80 18.47; H155 8.32 9.28 19.41; H156 9.03 10.21 18.07; H157 7.41 10.61 18.70", "the saddle": "Ge7 8.29 3.83 15.79; Si8 10.54 3.84 14.87; Si11 8.40 7.78 15.26; Si15 8.66 11.50 15.11; Ge16 11.07 11.59 15.68; Ge19 7.78 2.01 14.15; Ge23 7.81 5.70 14.19; Si27 7.92 9.63 13.87; Si31 7.80 13.40 14.06; Ga149 7.16 8.61 17.11; C150 5.75 8.20 18.39; C154 7.56 10.72 16.95; H155 7.37 11.42 17.75; H156 8.59 10.38 16.85; H157 6.83 10.71 16.14", "the path's end": "Ge7 8.49 4.01 15.52; Si8 10.90 3.85 15.27; Si11 8.48 7.64 15.32; Si15 8.42 11.54 15.34; Ge16 10.87 11.55 15.29; Ge19 7.75 2.01 14.24; Ge23 7.88 5.79 13.89; Si27 7.83 9.60 14.14; Si31 7.84 13.40 14.02; Ga149 7.47 5.95 16.75; C150 5.75 5.96 17.69; C154 7.70 11.60 17.08; H155 8.06 12.48 17.62; H156 7.99 10.71 17.64; H157 6.61 11.64 17.04"}, "notes_on_the_results": {"doubts": ["A further relaxation, which began with an unpaired electron on each lone dangling bond, lowered the path's end by 0.09 eV in r²SCAN+rVV10, and the values use that form. The way to it wasn't calculated, and any other state with two such bonds may be too high by about as much.", "The program warned of the lowest product in HSE06-D3(BJ) (dispersion reference change).", "Another proposed path, which might be lower, came to nothing in DFT. A fragment took another site first."]}, "run_times": ["relaxations with the learned potential PET-MAD and D3(BJ) (157 atoms): 78 s on 8 vCPUs (Intel Xeon).", "r²SCAN+rVV10 relaxation in our DFT code, with the learned potential PET-MAD choosing the steps, 19 runs (157 to 159 atoms): 100 to 632 s each on 16 vCPUs (AMD EPYC, Intel Xeon).", "r²SCAN+rVV10 single point in our DFT code, with a search for lower electronic states, 22 runs (157 atoms): 129 to 769 s each on 16 vCPUs (AMD EPYC, Intel Xeon).", "search for the step's paths with the learned potential PET-MAD and D3(BJ) (157 atoms): 3,068 s on 16 vCPUs (AMD EPYC).", "r²SCAN+rVV10 search for saddles and their ends in our DFT code, with the learned potential PET-MAD choosing the steps (157 atoms): 12,457 s on 16 vCPUs (Intel Xeon).", "rev-vdW-DF2 single point in our DFT code, with a search for lower electronic states, 2 runs (157 atoms): 128 to 141 s each on 16 vCPUs (AMD EPYC).", "RPBE single point in our DFT code, with a search for lower electronic states, 2 runs (157 atoms): 102 to 103 s each on 16 vCPUs (AMD EPYC).", "HSE06-D3(BJ) single point in our DFT code, with a search for lower electronic states, 2 runs (157 atoms): 36 to 42 s each on one H100.", "rev-vdW-DF2 single points on 3 structures in our DFT code, with a search for lower electronic states (157 atoms): 438 s on 16 vCPUs (AMD EPYC).", "RPBE single points on 3 structures in our DFT code, with a search for lower electronic states (157 atoms): 761 s on 16 vCPUs (Intel Xeon 6975P-C).", "HSE06-D3(BJ) single points on 3 structures in our DFT code, with a search for lower electronic states (157 atoms): 107 s on one H100.", "r²SCAN+rVV10 force constants by finite differences in our DFT code, 4 runs (157 atoms): 1,884 to 8,690 s each on 16 vCPUs (AMD EPYC, Intel Xeon).", "search for the lowest product with the learned potential PET-MAD and D3(BJ) (157 atoms): 579 s on 16 vCPUs (Intel Xeon)."]}